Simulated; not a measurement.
{"series": "Permittivity and gap: rutile TiO₂ with 1 Al for Ti and 1 F for O in 8 formula units, in the lowest arrangement found, as a (hkl) film at −2% biaxial strain", "what_changes": "the film's plane", "about": "These values are gathered from the members' own records, and the series may have further members that aren't given here. A pair of members is compared in the methods that have both. The methods disagree on it if two put it in opposite orders, each by more than any stated margin, and it's otherwise too close to tell if one is within that margin. Signs are counted likewise. A percentage is null where the mean size is within the margin. Agreement between methods doesn't show that they're right.", "quantities": [{"quantity": "1000 over the static permittivity normal to the film", "methods_and_checks": ["DFT in VASP at 0 K, in small ordered cells, from structures that the learned potential PET-MAD proposed. Each functional has its own relaxations. A ferroelectric cell's permittivity is that of one frozen domain. So a dopant or strain that makes it more polar can lower it here, and yet raise it at room temperature, by bringing the Curie point nearer. No such permittivity has a check against measurements. Of the checks against measurements that bear on such cells, r²SCAN+rVV10 passed 1 and missed 4, as the members' records say. It missed the check of changes with doping and alloying. A doped cell is one arrangement in one shape of cell, either of which can decide the sign of a change. Undoped rutile TiO₂ is much too soft here. Its permittivity in r²SCAN+rVV10 is about 270 along a and 440 along c, against a measured 90 and 167 at room temperature, and 115 and 251 at 4 K (Samara and Peercy). So it probably turns polar too readily with strain or dopants. In PBEsol even the stress-free crystal distorts, by its vibration at (½, ½, ¼), which the real one doesn't."], "members": [{"member": "(001)", "note": "By formal charges, its ions' shifts give a polarisation in µC/cm² of 8.6 in r²SCAN+rVV10, 9.3 in PBEsol and 8.1 in the LDA.", "r²SCAN+rVV10": 10.2, "PBEsol": 7.8, "LDA": 10.6}, {"member": "(110)", "note": "By formal charges, its ions' shifts give a polarisation in µC/cm² of 12.1 in r²SCAN+rVV10, 14 in PBEsol and 11.5 in the LDA. Its own record lists a doubt.", "r²SCAN+rVV10": 11.6, "PBEsol": 12.8, "LDA": 12.4}], "agreement": {"margin": 0.4, "all methods": {"on_each_member's_sign": {"agree": 2, "disagree": 0}, "on_each_pair's_order": {"agree": 1, "disagree": 0}}, "PBEsol against r²SCAN+rVV10": {"on_each_member's_sign": {"agree": 2, "disagree": 0}, "on_each_pair's_order": {"agree": 1, "disagree": 0}, "mean_difference": -0.6, "mean_absolute_difference_as_percent_of_the_mean_size": 16.5, "mean_absolute_difference_in_changes_between_members_as_percent_of_their_mean_size": 257.1}, "LDA against r²SCAN+rVV10": {"on_each_member's_sign": {"agree": 2, "disagree": 0}, "on_each_pair's_order": {"agree": 1, "disagree": 0}, "mean_difference": 0.6, "mean_absolute_difference_as_percent_of_the_mean_size": 5.5, "mean_absolute_difference_in_changes_between_members_as_percent_of_their_mean_size": 28.6}}}, {"quantity": "1000 over the mean static permittivity", "methods_and_checks": ["DFT in VASP at 0 K, in small ordered cells, from structures that the learned potential PET-MAD proposed. Each functional has its own relaxations. A ferroelectric cell's permittivity is that of one frozen domain. So a dopant or strain that makes it more polar can lower it here, and yet raise it at room temperature, by bringing the Curie point nearer. No such permittivity has a check against measurements. Of the checks against measurements that bear on such cells, r²SCAN+rVV10 passed 1 and missed 4, as the members' records say. It missed the check of changes with doping and alloying. A doped cell is one arrangement in one shape of cell, either of which can decide the sign of a change. Undoped rutile TiO₂ is much too soft here. Its permittivity in r²SCAN+rVV10 is about 270 along a and 440 along c, against a measured 90 and 167 at room temperature, and 115 and 251 at 4 K (Samara and Peercy). So it probably turns polar too readily with strain or dopants. In PBEsol even the stress-free crystal distorts, by its vibration at (½, ½, ¼), which the real one doesn't."], "members": [{"member": "(001)", "note": "By formal charges, its ions' shifts give a polarisation in µC/cm² of 8.6 in r²SCAN+rVV10, 9.3 in PBEsol and 8.1 in the LDA.", "r²SCAN+rVV10": 11.6, "PBEsol": 9.8, "LDA": 11.8}, {"member": "(110)", "note": "By formal charges, its ions' shifts give a polarisation in µC/cm² of 12.1 in r²SCAN+rVV10, 14 in PBEsol and 11.5 in the LDA. Its own record lists a doubt.", "r²SCAN+rVV10": 17.5, "PBEsol": 17.7, "LDA": 18.0}], "agreement": {"margin": 0.4, "all methods": {"on_each_member's_sign": {"agree": 2, "disagree": 0}, "on_each_pair's_order": {"agree": 1, "disagree": 0}}, "PBEsol against r²SCAN+rVV10": {"on_each_member's_sign": {"agree": 2, "disagree": 0}, "on_each_pair's_order": {"agree": 1, "disagree": 0}, "mean_difference": -0.8, "mean_absolute_difference_as_percent_of_the_mean_size": 6.9, "mean_absolute_difference_in_changes_between_members_as_percent_of_their_mean_size": 33.9}, "LDA against r²SCAN+rVV10": {"on_each_member's_sign": {"agree": 2, "disagree": 0}, "on_each_pair's_order": {"agree": 1, "disagree": 0}, "mean_difference": 0.35, "mean_absolute_difference_as_percent_of_the_mean_size": 2.4, "mean_absolute_difference_in_changes_between_members_as_percent_of_their_mean_size": 5.1}}}, {"quantity": "the permittivity between fields of ±1 MV/cm normal to the film", "methods_and_checks": ["DFT in VASP at 0 K, in small ordered cells, from structures that the learned potential PET-MAD proposed. Each functional has its own relaxations. Of the checks against measurements that bear on such cells, r²SCAN+rVV10 passed none and missed 1, as the members' records say. A doped cell is one arrangement in one shape of cell, either of which can decide the sign of a change."], "members": [{"member": "(001)", "r²SCAN+rVV10": 95.0, "PBEsol": 120.0, "LDA": 92.3}, {"member": "(110)", "note": "Its own record lists a doubt.", "r²SCAN+rVV10": 86.6, "PBEsol": 93.9, "LDA": 84.4}], "agreement": {"margin": 2.8, "all methods": {"on_each_member's_sign": {"agree": 2, "disagree": 0}, "on_each_pair's_order": {"agree": 1, "disagree": 0}}, "PBEsol against r²SCAN+rVV10": {"on_each_member's_sign": {"agree": 2, "disagree": 0}, "on_each_pair's_order": {"agree": 1, "disagree": 0}, "mean_difference": 16.2, "mean_absolute_difference_as_percent_of_the_mean_size": 17.8, "mean_absolute_difference_in_changes_between_members_as_percent_of_their_mean_size": 210.7}, "LDA against r²SCAN+rVV10": {"on_each_member's_sign": {"agree": 2, "disagree": 0}, "on_each_pair's_order": {"agree": 1, "disagree": 0}, "mean_difference": -2.45, "mean_absolute_difference_as_percent_of_the_mean_size": 2.7, "mean_absolute_difference_in_changes_between_members_as_percent_of_their_mean_size": 6.0}}}, {"quantity": "the gap, in eV", "methods_and_checks": ["DFT in VASP at 0 K, in small ordered cells, from structures that the learned potential PET-MAD proposed. Each functional has its own relaxations, but for the hybrids and any G₀W₀, which are on the r²SCAN+rVV10 structures. Of the checks against measurements that bear on such cells, HSE06 passed 1 and missed none, as the members' records say. A doped cell is one arrangement in one shape of cell, either of which can decide the sign of a change."], "members": [{"member": "(001)", "r²SCAN+rVV10": 2.46, "PBEsol": 2.08, "LDA": 2.07, "HSE06": 3.68, "dielectric-dependent hybrid": 3.44}, {"member": "(110)", "note": "Its own record lists a doubt.", "r²SCAN+rVV10": 2.49, "PBEsol": 2.13, "LDA": 2.07, "HSE06": 3.71, "dielectric-dependent hybrid": 3.54}], "agreement": {"margin": 0.02, "all methods": {"on_each_member's_sign": {"agree": 2, "disagree": 0}, "on_each_pair's_order": {"agree": 0, "disagree": 0, "too_close_to_tell": 1}}, "PBEsol against r²SCAN+rVV10": {"on_each_member's_sign": {"agree": 2, "disagree": 0}, "on_each_pair's_order": {"agree": 1, "disagree": 0}, "mean_difference": -0.37, "mean_absolute_difference_as_percent_of_the_mean_size": 14.9, "mean_absolute_difference_in_changes_between_members_as_percent_of_their_mean_size": 66.7}, "LDA against r²SCAN+rVV10": {"on_each_member's_sign": {"agree": 2, "disagree": 0}, "on_each_pair's_order": {"agree": 0, "disagree": 0, "too_close_to_tell": 1}, "mean_difference": -0.405, "mean_absolute_difference_as_percent_of_the_mean_size": 16.4, "mean_absolute_difference_in_changes_between_members_as_percent_of_their_mean_size": 100.0}, "HSE06 against r²SCAN+rVV10": {"on_each_member's_sign": {"agree": 2, "disagree": 0}, "on_each_pair's_order": {"agree": 1, "disagree": 0}, "mean_difference": 1.22, "mean_absolute_difference_as_percent_of_the_mean_size": 49.3, "mean_absolute_difference_in_changes_between_members_as_percent_of_their_mean_size": 0.0}, "dielectric-dependent hybrid against r²SCAN+rVV10": {"on_each_member's_sign": {"agree": 2, "disagree": 0}, "on_each_pair's_order": {"agree": 1, "disagree": 0}, "mean_difference": 1.01, "mean_absolute_difference_as_percent_of_the_mean_size": 41.0, "mean_absolute_difference_in_changes_between_members_as_percent_of_their_mean_size": 233.3}}}]}